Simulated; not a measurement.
{"film": "Ir", "face": "Ir(100)", "precursor": "Ir(CH2CHCH2)3", "co_reactants": ["H2"], "about": "A calculated cycle of thermal atomic layer deposition (ALD), in growth on one face of the film itself, so it says nothing of nucleation on another material. Its values are calculated, and use a measurement only where they say so. The precursor and the process may never have been tried, and volatility wasn't calculated. * marks an adsorbed species, (g) a gas and (s) a solid. Formulas show which atoms are joined, and no multiple bonds.", "caveat": "In rev-vdW-DF2's tests of this slab with Cl, CO and an adatom, a finer k-mesh than the energies' moved an energy of adsorption by up to 0.009 eV (0.5%), a wider cell (where the site was the same) by 0.02 eV (0.9%), and more held layers by 0.06 eV (3.3%), where the percentages are of those energies' mean size. This face is as it was cut. A real clean Ir(100) takes on a denser, nearly hexagonal top layer, which many adsorbates undo, and which wasn't calculated.", "series": ["Thermal ALD on Ir(100) with H2, in which the metal's precursor changes", "Thermal ALD on Ir(100) from Ir(CH2CHCH2)3, in which the co-reactant changes", "Thermal ALD from Ir(CH2CHCH2)3 and H2, in which the film or its face changes"], "conditions": "Ir(CH2CHCH2)3 at 10 Pa for 2 s, then H2 at 100 Pa for 10 s, each followed by 5 s in vacuum.", "method": {"slab": "The slab was cut from the crystal at rev-vdW-DF2's lattice (a = 3.859 Å), and is 7.7 Å thick, with its lowest 60% of atoms held. In rev-vdW-DF2 its surface energy is 22% above that of the lowest face that was tried, (111).", "dft": "Plane-wave PAW DFT in our DFT code. Each adsorbed fragment and each step was calculated alone on a slab about 11 to 14 Å wide. Learned potentials proposed poses and paths, and rev-vdW-DF2 gave the structures and the adsorbates' harmonic vibrations. r²SCAN+rVV10, optB88-vdW and RPBE are single points on those. optB88-vdW is close kin to rev-vdW-DF2, so their agreement shows little. RPBE has no dispersion, and can leave a molecule unbound on those structures, which acts as a false barrier to its landing, so its kinetics means little for bulky precursors.", "network": "The steps were listed by rule: the loss of each ligand, the scissions of small fragments, chosen transfers of H and of ligands, and the ways to volatile products. A step outside that list may be faster. A metal complex or silane that any of our cycles doses is taken only in the pose in which it lands, even where a step makes it on the face. Some have a form that is lower by 0.2 to about 2 eV, so such a step can be far too slow. A larger ligand breaks down only by the one or two routes that a rough search with the learned potential PET-MAD found easiest, and takes H in one order. That choice matters: for one Ru precursor, adding other cycles' carbon fragments cut the growth 7 to 600 times, and the precursor's own deposition thousands of times.", "rates": "Harmonic transition-state theory, on the adsorbates' own modes less a saddle's lowest, with those under 50 cm⁻¹ raised to that, and ideal gases with their full entropy. There's no tunnelling, and equivalent paths count once. Diffusion and a molecule's landing in its adsorbed state are assumed to have no barrier. An atom joins or leaves a solid, with no barrier, as a bare adatom. On a flat face a lone one usually lies well above the solid, so the last ligand may leave more easily at a real step or island. A metal atom can also do so with one of the face's O, as at a kink, and in a further run with one halogen. Either can give etching, which may or may not be real. Where DFT's layers of a compound film's own elements, or of Al or Zn, gather into islands, atoms also pass straight between those and the solids, which can speed etching as well as growth, though a step's values are a lone adatom's. Other atoms first have to leave theirs.", "simulation": "Our own mean-field rate equations, with 15 sites a nm² and nothing fitted to measurements, ran from the clean face for up to 100 cycles. Residues can go on building up for thousands, so even a growth that isn't marked as still changing may later fall, or stop. By-products never return, one with a metal, Si or B but no C or H leaves no faster than its vapour pressure in that functional allows (where it isn't also a reactant, and the calculated solids and 100 Pa of O2 can make it up; RPBE's is often many powers of ten above the others', and can give false etching), and the face keeps its structure. In a cycle, residues stay on top and block the face, and a solid that their chemical potentials favour is only noted. The precursor was also run by itself, on the steps that all its cycles on this face share, and once more with its metal's carbides, nitrides, oxides and phosphides free to grow and one atomic layer of the film within reach. Any carbon of its own can also become graphite, with no barrier, in a third such run, and in no other. In those three its own O, and its N except on a nitride, are crowded as its other fragments are. No other solid has a surface of its own, so the model can miss the growth of an oxide that ends a real window. The cycles ended sooner only where they repeated exactly, or were very slow to integrate. Any others are marked as still changing if their deposit varied by over 5% plus 0.005 atoms a nm² in the last 30, unless they swing. A swing's mean can depend on the time steps. Bare foreign adatoms that are under 1e-20 a site name no solid, unless the face also holds islands of them, or bare carbon chains.", "crowding": "A fragment's binding weakens as in DFT's layers of it, or of one with the same two or more atoms other than H, and steeply beyond the densest, which a small cell can make too sharp for a large ligand. Any other, and NH3, is raised by the layer's spreading pressure times its van der Waals footprint, and if it's volatile by at most its binding. Any attraction in DFT's layers is left out, unless single atoms gather into islands. A gas with a calculated vapour pressure counts as volatile above 1e-4 Pa, a sharp switch that can itself start or stop the growth. Only this cycle's own layers lend their curves, so another cycle on this face may crowd the same fragment differently. A molecule that may lie on top of the layer takes almost no room, so one that evaporates slowly can pile up past a layer. A metal complex's saddle is raised as its reactants are, and any other by the mean of its two sides. There are no hydrogen bonds between unlike species, so NH3 and H2O are hindered too much. In 5678 of our rev-vdW-DF2 calculations of a fragment or a saddle in a layer of another, made after this rule was chosen, the mean rise was 0.52 eV, and 0.80 eV by this rule, whose mean error was 0.50 eV (77% of the rises' mean size). 40% of those layers were of O, CO, Cl or F, and 75% on pure metals. A full layer can jam, since a step's products need their whole size in it, which can give a false lack of growth. Growth can be very sensitive to those sizes: making one residue 7% smaller cut one cycle's a hundredfold, and giving fragments that differ only in H their own sizes, in place of one, moved some onsets by over 200 K, in several functionals alike. The model also assumes that H crowds only H, that bare metal atoms crowd only each other, that a co-reactant's own O, N, halogen, Si, B, Al or Zn species crowd only each other (but for O beside a halide or oxide precursor), and that all the rest crowd each other. In DFT's layers those groups do crowd each other. The assumption stands in for a real layer's defects and for reactions on top of it, so the groups' amounts can add up to more than a real face holds. One further run has a single group. Where a layer was calculated in two cells, and its lone fragment binds more strongly in the wider one than in the narrower, that gain is left out, as is any smaller repulsion."}, "checks_against_measurements": ["This model missed our pass mark against published processes (70% of each outcome right, and temperatures within 50 K, better than guessing their median and 75% in order). So did an earlier version, whose cases guided its changes. It ran at its own doses, on flat faces, and is fitted to no case, but wasn't built blind to any. Growth counted, self-limited or not, at any temperature that the paper tried, unless one foreign solid stayed favoured. The figures are rev-vdW-DF2's. Its new cases are too few for a pass. Of 6 processes that grew the metal, it grew it in 3, but all of those are just old cases with one more dose. In 6 that grew an oxide or a nitride, it grew no metal, but nothing else either. For 7 precursors, its temperatures of decomposition were a mean 219 K from the published ones (42% of the absolute temperature; +162 K with its sign), or 120 K (23%; +40 K) if their carbon can become graphite, against 85 K for guessing their median. Many of the published ones are only upper bounds, and one is disputed. On the old cases, which are no test of the changes, it grew the metal in 19 of the 24 that did (RPBE in 4, and rev-vdW-DF2 in 2 if every adsorbate crowds every other), and wrongly in 3 of the 11 that didn't. It was off by 78 K (16%; +58 K) in 18 lowest reported temperatures of growth, against 47 K for guessing, and by 267 K (50%; +255 K) in 8 of decomposition, or 126 K (24%; +37 K) with graphite, against 86 K. Temperatures outside 50 to 650 °C count as those ends, and without graphite 9 of the 15 precursors didn't decompose below 650 °C. Most of the processes that grew the metal burn the ligands of Ru, Rh or Ir, and none confirms the model's growth from a chloride, or of a silicide or an aluminide.", "The model also missed our pass mark on published processes for Co, Cu, Ni, Pt, W and four nitrides, with no silicide or aluminide among them. They were listed beforehand, but the model was then changed after runs on closely related cycles, and a few weren't calculated. In rev-vdW-DF2 it grew the metal in 13 of 15 that did (7 if every adsorbate crowds every other, and 4 in RPBE), though two of those were only a Cu precursor's own decomposition. The count stayed at 13 until more of nitrogen's steps were added, which made it 14, but that came after these results had been seen, so the gain is no test. It grew the metal in just 2 of 12 more that had been set aside as poorer tests. It grew a conducting nitride in 2 of 10 that did, and only from 450 °C. Of 28 that gave an oxide, another nitride or nothing, it wrongly grew the conductor in 11 (4 with that crowding), and nothing in 14. With O₂ or O₃ as the only co-reactant, all 12 processes of Co, Cu, Ni and W really gave oxides, but it gave the metal in 7. It was off by a mean 122 K (23% of the absolute temperature; +89 K with its sign) in 11 lowest reported temperatures of growth, most of all on the nitrides, against 79 K for guessing their median. In 11 temperatures of decomposition, many only bounds and none on Cu or Ni, it was off by 264 K (51%; +264 K), or 135 K (26%; +84 K) with graphite, against 66 K. Those figures count as 650 °C the 2 that didn't grow below that, and the 7 that didn't decompose (1 with graphite).", "Against the tabulated enthalpies of 26 whole reactions of 12 precursors (halides, carbonyls and RuO₄), for each molecule of precursor, the mean absolute error was 1.57 eV (47% of the mean size) in rev-vdW-DF2, 1.59 (47%) in r²SCAN+rVV10, 1.94 (57%) in optB88-vdW and 1.76 (52%) in RPBE. Every one was too far uphill in every method, so the methods' spread doesn't show this error. VASP repeated three of them in all but RPBE, and was a further 0.05 to 0.36 eV uphill (2% to 13% of the error). In rev-vdW-DF2, 93 differences between them of over 0.3 eV (5.1 on average) were 15% off, and 95% had the right sign. So rev-vdW-DF2 missed our pass mark (0.5 eV and 15%). For 3 that burn two precursors' ligands, the mean absolute error was 5.53 eV (8.9% of the mean size) in rev-vdW-DF2, 4.46 (7.1%) in r²SCAN+rVV10, 5.67 (9.1%) in optB88-vdW and 4.88 (7.8%) in RPBE. So rev-vdW-DF2 missed our pass mark (the same).", "Against 15 barriers of small molecules on Ru, Rh, Ir and NiAl, derived from measurements (three are those of functionals that match molecular beams, one of them RPBE), the mean absolute error was 0.41 eV (46% of the mean size) in rev-vdW-DF2, 0.50 (55%) in r²SCAN+rVV10, 0.35 (39%) in optB88-vdW and 0.16 (18%) in RPBE. On average rev-vdW-DF2 put the 7 from the gas 0.56 eV (77%) too low, the 5 splittings on the surface 0.29 eV (31%) too low and the 3 recombinations 0.28 eV (22%) too high. In rev-vdW-DF2, 29 differences between them of over 0.2 eV (0.87 on average) were 58% off, and 86% had the right sign. So rev-vdW-DF2 missed our pass mark (0.2 eV and 25%, with differences under 50% off and 85% right in sign). RPBE met it. Trends between faces are barely tested. No measured case had a halogen, a precursor or a large ligand, or was on Mo or a silicide.", "Against 9 binding energies of H, O and small molecules on Ru, Rh and Ir, derived from measurements, the mean absolute error was 0.33 eV (29% of the mean size) in rev-vdW-DF2, 0.49 (43%) in r²SCAN+rVV10, 0.33 (29%) in optB88-vdW and 0.29 (25%) in RPBE. In rev-vdW-DF2, all of them were too strong. RPBE's error is mostly that of NH₃ and two alkanes, which it binds too weakly or not at all. In rev-vdW-DF2, 7 differences between them of over 0.2 eV (0.61 on average) were 25% off, and 100% had the right sign. So rev-vdW-DF2 missed our pass mark (0.2 eV and 25%, with differences under 50% off and 85% right in sign). Trends between faces are barely tested. No measured case had a halogen, a precursor or a large ligand, or was on Mo or a compound."], "this_network": {"fragments": 30, "steps": {"with a saddle": 40, "with an estimated top": 3, "dropped, since a fragment of theirs falls apart by itself": 1, "left out for want of a value": 1}, "layers": 7, "left_out": ["C2H5* → CH3* + CH2*"]}, "how_steps_are_given": "Each functional's list is the reaction energy and the barrier (electronic, in eV), and log10 of the rate constant per second at 200, 300 and 400 °C. All are for the bare face, and count from reactants that lie apart, so crowding changes them. A rate is the constant times each reactant's coverage, and a landing's is for one site at its dose's pressure. The bonds and the prefactor are rev-vdW-DF2's, and the prefactor goes with the electronic barrier at 300 °C. The lists of fastest steps rank only scissions, chosen transfers and desorption, and not additions or most other reverse steps, which may be faster.", "cycle": {"simulation": "rev-vdW-DF2's at 350 °C", "outcome": "self-limited growth", "its last cycle's balance for each Ir atom, to two figures, without traces but with side reactions, which an endless supply of gas can make huge": "Ir(CH2CHCH2)3(g) + 9.9 H2(g) → Ir(s) + 0.28 C2H4(g) + 8.4 CH4(g)", "route": "One closed route along that cycle's net flows, for one unit of Ir. Others run beside it, so its net reaction needn't be the balance.", "net": {"reaction": "Ir(CH2CHCH2)3(g) + 21/2 H2(g) → Ir(s) + 9 CH4(g)", "electronic energy, and free energy at 200, 300 and 400 °C with each gas at 1 bar, in eV": {"rev-vdW-DF2": [-10.76, -8.3, -8.1, -7.87], "r²SCAN+rVV10": [-11.82, -9.37, -9.17, -8.93], "optB88-vdW": [-10.69, -8.23, -8.03, -7.8], "RPBE": [-11.75, -9.3, -9.1, -8.86]}, "agreement": "The functionals agree on the sign at 300 °C, where they differ by up to 1.14 eV, or 13% of its mean size.", "by_other_methods": {"about": "Enthalpy at 298 K, partly from measurement. The gases and the solid's free atoms are in each method, in Gaussians, with rev-vdW-DF2's vibrations. The atoms condense by their elements' measured enthalpies of sublimation (CRC Handbook, 2000), and a compound forms from its elements in rev-vdW-DF2. It has no spin–orbit coupling, whose lowering of a heavy atom would put deposition further downhill. No rate or simulation uses it. Against the tabulated enthalpies of 12 reductions of gaseous halides and oxides by H₂, the mean absolute error was 0.46 eV (20% of the mean size) in ωB97M-V, 0.55 (23%) in ωB97M(2) and 0.35 (15%) in CCSD(T). So ωB97M-V missed our pass mark (0.5 eV and 15%). On the 26 reactions by which the slabs' methods were checked, the mean absolute error was 0.72 eV (21% of the mean size) in ωB97M-V, 0.85 (25%) in ωB97M(2) and 0.32 (9.4%) in CCSD(T). On the 3 that burn ligands, the mean absolute error was 1.68 eV (2.7% of the mean size) in ωB97M-V, 1.68 (2.7%) in ωB97M(2) and 0.32 (2.1%) in CCSD(T) (on the 1 that gave a value). No scored case had Rh or Ir.", "enthalpy_at_25_°C_eV": {"CCSD(T)": -9.43, "ωB97M-V": -9.95, "ωB97M(2)": -9.16}}}, "doses": [{"dose": "Ir(CH2CHCH2)3", "sum": "Ir(CH2CHCH2)3(g) → Ir(s) + 6 H2(g) + 3 CHC* + 3 C*", "steps": [{"step": "Ir(CH2CHCH2)3(g) → Ir(CH2CHCH2)3*", "rev-vdW-DF2": [-1.79, 0.0, 3.7, 3.6, 3.6], "r²SCAN+rVV10": [-2.21, 0.0, 3.7, 3.6, 3.6], "optB88-vdW": [-1.79, 0.0, 3.7, 3.6, 3.6], "RPBE": [-0.21, 0.0, 0.9, 0.5, 0.4]}, {"step": "Ir(CH2CHCH2)3* → Ir(CH2CHCH2)2(CH2CHCH)* + H*", "rev-vdW-DF2": [-3.83, 0.54, 9.1, 9.9, 10.5], "r²SCAN+rVV10": [-4.18, 0.54, 9.2, 10.0, 10.5], "optB88-vdW": [-3.63, 0.6, 8.5, 9.4, 10.1], "RPBE": [-2.69, 0.55, 9.0, 9.8, 10.4], "bonds_at_the_saddle": "C–H 1.47 Å", "log10_prefactor": 14.7}, {"step": "Ir(CH2CHCH2)2(CH2CHCH)* → Ir(CH2CHCH2)2* + CH2CHCH*", "rev-vdW-DF2": [-0.7, 0.34, 9.8, 10.5, 10.9], "r²SCAN+rVV10": [-0.86, 0.33, 10.0, 10.6, 11.0], "optB88-vdW": [-0.66, 0.31, 10.2, 10.7, 11.2], "RPBE": [-0.7, 0.27, 10.5, 11.1, 11.4], "bonds_at_the_saddle": "Ir–C 2.60 Å", "log10_prefactor": 13.5}, {"step": "Ir(CH2CHCH2)2* → Ir(CH2CHCH2)(CH2CHCH)* + H*", "rev-vdW-DF2": [-0.43, 0.35, 10.1, 10.6, 10.9], "r²SCAN+rVV10": [-0.5, 0.31, 10.5, 10.9, 11.2], "optB88-vdW": [-0.35, 0.45, 9.1, 9.7, 10.2], "RPBE": [-0.52, 0.38, 9.8, 10.3, 10.7], "bonds_at_the_saddle": "C–H 1.52 Å", "log10_prefactor": 13.6}, {"step": "Ir(CH2CHCH2)(CH2CHCH)* → Ir(CH2CHCH2)* + CH2CHCH*", "rev-vdW-DF2": [-0.19, 0.4, 8.9, 9.7, 10.2], "r²SCAN+rVV10": [-0.32, 0.4, 8.9, 9.6, 10.1], "optB88-vdW": [-0.12, 0.38, 9.1, 9.8, 10.3], "RPBE": [0.05, 0.36, 9.3, 10.0, 10.5], "bonds_at_the_saddle": "Ir–C 2.65 Å", "log10_prefactor": 13.2}, {"step": "Ir(CH2CHCH2)* → Ir(CH2CHCH)* + H*", "rev-vdW-DF2": [-0.29, 0.31, 10.6, 11.1, 11.4], "r²SCAN+rVV10": [-0.39, 0.26, 11.1, 11.4, 11.7], "optB88-vdW": [-0.2, 0.39, 9.7, 10.3, 10.7], "RPBE": [-0.25, 0.32, 10.5, 11.0, 11.3], "bonds_at_the_saddle": "C–H 1.53 Å", "log10_prefactor": 13.8}, {"step": "Ir(CH2CHCH)* → Ir* + CH2CHCH*", "rev-vdW-DF2": [-0.09, 0.55, 7.3, 8.3, 9.0], "r²SCAN+rVV10": [-0.15, 0.61, 6.7, 7.8, 8.6], "optB88-vdW": [-0.07, 0.52, 7.6, 8.5, 9.2], "RPBE": [0.08, 0.69, 5.8, 7.1, 7.9], "bonds_at_the_saddle": "Ir–C 2.51 Å", "log10_prefactor": 13.1}, {"step": "CH2CHCH* → CHCHCH* + H*", "times": "3", "rev-vdW-DF2": [-0.57, 0.08, 12.8, 12.9, 12.9], "r²SCAN+rVV10": [-0.63, 0.07, 13.0, 13.0, 13.0], "optB88-vdW": [-0.56, 0.1, 12.6, 12.7, 12.7], "RPBE": [-0.53, 0.1, 12.6, 12.7, 12.8], "bonds_at_the_saddle": "C–H 1.47 Å", "log10_prefactor": 13.6}, {"step": "CHCHCH* → C2H2* + CH*", "times": "3", "rev-vdW-DF2": [-0.63, 0.96, 3.3, 5.0, 6.2], "r²SCAN+rVV10": [-0.71, 0.93, 3.6, 5.2, 6.4], "optB88-vdW": [-0.52, 1.0, 2.8, 4.6, 5.9], "RPBE": [-0.61, 0.99, 3.0, 4.8, 6.0], "bonds_at_the_saddle": "C–C 2.02 Å", "log10_prefactor": 13.4}, {"step": "C2H2* → CHC* + H*", "times": "3", "rev-vdW-DF2": [0.21, 0.94, 4.5, 6.1, 7.2], "r²SCAN+rVV10": [0.11, 0.92, 4.7, 6.2, 7.3], "optB88-vdW": [0.27, 1.0, 3.9, 5.6, 6.8], "RPBE": [0.26, 0.98, 4.1, 5.7, 6.9], "bonds_at_the_saddle": "C–H 1.47 Å", "log10_prefactor": 14.3}, {"step": "CH* → C* + H*", "times": "3", "rev-vdW-DF2": [0.09, 1.03, 3.5, 5.2, 6.5], "r²SCAN+rVV10": [0.01, 1.06, 3.3, 5.0, 6.3], "optB88-vdW": [0.13, 1.09, 2.9, 4.8, 6.1], "RPBE": [0.14, 1.08, 3.0, 4.8, 6.1], "bonds_at_the_saddle": "C–H 1.46 Å", "log10_prefactor": 14.3}, {"step": "2 H* → H2*, with no saddle by assumption", "times": "6", "note": "Many starts of H2* fell apart as they relaxed on the learned potential PET-MAD, so the simulation lets it split and rejoin with no saddle, beside any path that has one. DFT didn't test that.", "reaction_energy_eV": {"rev-vdW-DF2": 1.24, "r²SCAN+rVV10": 1.51, "optB88-vdW": 1.13, "RPBE": 1.04}}, {"step": "H2* → H2(g)", "times": "6", "rev-vdW-DF2": [0.05, 0.05, 11.7, 11.6, 11.6], "r²SCAN+rVV10": [0.07, 0.07, 11.5, 11.5, 11.4], "optB88-vdW": [0.06, 0.06, 11.5, 11.5, 11.5], "RPBE": [-0.03, 0.0, 12.6, 12.3, 12.2], "log10_prefactor": 12.1}, {"step": "Ir* → Ir(s)", "reaction_energy_eV": {"rev-vdW-DF2": -0.85, "r²SCAN+rVV10": -0.91, "optB88-vdW": -0.74, "RPBE": -0.7}}]}, {"dose": "H2", "sum": "33/2 H2(g) + 3 CHC* + 3 C* → 9 CH4(g)", "steps": [{"step": "H2(g) → H2*", "times": "33/2", "rev-vdW-DF2": [-0.05, 0.0, 5.8, 5.7, 5.7], "r²SCAN+rVV10": [-0.07, 0.0, 5.8, 5.7, 5.7], "optB88-vdW": [-0.06, 0.0, 5.8, 5.7, 5.7], "RPBE": [0.03, 0.03, 5.8, 5.7, 5.7]}, {"step": "H2* → 2 H*, with no saddle by assumption", "times": "33/2", "note": "Many starts of H2* fell apart as they relaxed on the learned potential PET-MAD, so the simulation lets it split and rejoin with no saddle, beside any path that has one. DFT didn't test that.", "reaction_energy_eV": {"rev-vdW-DF2": -1.24, "r²SCAN+rVV10": -1.51, "optB88-vdW": -1.13, "RPBE": -1.04}}, {"step": "CHC* + H* → C2H2*", "times": "3", "rev-vdW-DF2": [-0.21, 0.73, 5.1, 6.5, 7.4], "r²SCAN+rVV10": [-0.11, 0.81, 4.2, 5.8, 6.8], "optB88-vdW": [-0.27, 0.73, 5.1, 6.5, 7.4], "RPBE": [-0.26, 0.72, 5.2, 6.6, 7.5], "bonds_at_the_saddle": "C–H 1.47 Å", "log10_prefactor": 12.9}, {"step": "C2H2* → 2 CH*", "times": "3", "rev-vdW-DF2": [-0.46, 1.28, 0.3, 2.6, 4.2], "r²SCAN+rVV10": [-0.61, 1.28, 0.4, 2.7, 4.3], "optB88-vdW": [-0.34, 1.27, 0.4, 2.7, 4.3], "RPBE": [-0.44, 1.28, 0.3, 2.6, 4.2], "bonds_at_the_saddle": "C–C 2.02 Å", "log10_prefactor": 13.9}, {"step": "C* + H* → CH*", "times": "3", "rev-vdW-DF2": [-0.09, 0.95, 3.2, 4.9, 6.2], "r²SCAN+rVV10": [-0.01, 1.04, 2.1, 4.1, 5.5], "optB88-vdW": [-0.13, 0.96, 3.1, 4.9, 6.1], "RPBE": [-0.14, 0.94, 3.3, 5.0, 6.2], "bonds_at_the_saddle": "C–H 1.46 Å", "log10_prefactor": 13.3}, {"step": "CH* + H* → CH2*", "times": "9", "rev-vdW-DF2": [0.81, 1.09, 1.9, 3.9, 5.3], "r²SCAN+rVV10": [0.95, 1.15, 1.2, 3.3, 4.8], "optB88-vdW": [0.68, 1.08, 1.9, 3.9, 5.3], "RPBE": [0.71, 1.07, 2.0, 4.0, 5.4], "bonds_at_the_saddle": "C–H 1.45 Å", "log10_prefactor": 13.4}, {"step": "CH2* + H* → CH3*", "times": "9", "rev-vdW-DF2": [0.41, 0.53, 7.2, 8.3, 9.0], "r²SCAN+rVV10": [0.46, 0.58, 6.7, 7.9, 8.7], "optB88-vdW": [0.39, 0.54, 7.2, 8.2, 9.0], "RPBE": [0.36, 0.51, 7.5, 8.5, 9.2], "bonds_at_the_saddle": "C–H 1.55 Å", "log10_prefactor": 12.9}, {"step": "CH3* + H* → CH4*", "times": "9", "rev-vdW-DF2": [0.41, 0.77, 5.6, 7.1, 8.2], "r²SCAN+rVV10": [0.62, 0.89, 4.2, 6.0, 7.3], "optB88-vdW": [0.26, 0.72, 6.0, 7.5, 8.5], "RPBE": [-0.02, 0.63, 7.0, 8.3, 9.3], "bonds_at_the_saddle": "C–H 1.43 Å", "log10_prefactor": 13.8}, {"step": "CH4* → CH4(g)", "times": "9", "rev-vdW-DF2": [0.14, 0.14, 11.2, 11.3, 11.3], "r²SCAN+rVV10": [0.2, 0.2, 10.6, 10.8, 10.9], "optB88-vdW": [0.18, 0.18, 10.8, 11.0, 11.1], "RPBE": [-0.11, 0.0, 13.0, 13.1, 13.1], "log10_prefactor": 12.6}]}]}, "competing_reactions": {"fastest_steps_of_each_reactant_and_ligand": {"Ir(CH2CHCH2)3*": [{"step": "Ir(CH2CHCH2)3* → Ir(CH2CHCH2)2(CH2CHCH)* + H*", "values": "as above"}, {"step": "Ir(CH2CHCH2)3* + H* → Ir(CH2CHCH2)2* + CH3CHCH2*", "note": "Its top isn't a converged saddle, but is held where a learned potential's was.", "rev-vdW-DF2": [-3.6, 0.38, 9.0, 9.6, 10.1], "r²SCAN+rVV10": [-3.8, 0.45, 8.2, 9.0, 9.6], "optB88-vdW": [-3.58, 0.32, 9.6, 10.1, 10.5], "RPBE": [-2.82, 0.33, 9.5, 10.1, 10.5], "log10_prefactor": 13.0}, {"step": "Ir(CH2CHCH2)3* → Ir(CH2CHCH2)2* + CH2CHCH2*", "rev-vdW-DF2": [-4.16, 0.59, 6.7, 7.8, 8.6], "r²SCAN+rVV10": [-4.47, 0.63, 6.2, 7.4, 8.3], "optB88-vdW": [-4.06, 0.53, 7.3, 8.3, 9.0], "RPBE": [-3.19, 0.47, 7.9, 8.8, 9.4], "bonds_at_the_saddle": "Ir–C 3.42 Å", "log10_prefactor": 13.0}, {"step": "Ir(CH2CHCH2)3* → Ir(CH2CHCH2)3(g)", "rev-vdW-DF2": [1.79, 1.79, -1.1, 2.3, 4.5], "r²SCAN+rVV10": [2.21, 2.21, -5.6, -1.5, 1.4], "optB88-vdW": [1.79, 1.79, -1.1, 2.2, 4.5], "RPBE": [0.21, 0.21, 13.0, 13.1, 13.1], "log10_prefactor": 18.0}], "H2*": [{"step": "H2* → 2 H*, with no saddle by assumption", "values": "as above"}, {"step": "H2* → H2(g)", "values": "as above"}], "CH2CHCH2*": [{"step": "CH2CHCH2* → CH2CHCH* + H*", "rev-vdW-DF2": [-0.36, 0.31, 10.9, 11.3, 11.6], "r²SCAN+rVV10": [-0.56, 0.23, 11.8, 12.0, 12.2], "optB88-vdW": [-0.23, 0.39, 10.0, 10.6, 11.0], "RPBE": [-0.2, 0.38, 10.1, 10.7, 11.0], "bonds_at_the_saddle": "C–H 1.51 Å", "log10_prefactor": 14.0}]}, "the_precursor_alone": {"about": "One dose and purge of the precursor on the clean face at 400 °C, in rev-vdW-DF2's simulation.", "gases_given_off_less_taken_up_per_nm2": {"H2(g)": 6.7, "Ir(CH2CHCH2)3(g)": -0.99, "C2H2(g)": 0.13}, "left_on_each_nm2": {"C*": 4.9, "CHC*": 1.3, "C2*": 0.61}, "one_of_its_routes": "Ir(CH2CHCH2)3(g) → Ir(s) + 6 H2(g) + 3 CHC* + 3 C*", "steps": [{"step": "Ir(CH2CHCH2)3(g) → Ir(CH2CHCH2)3*", "values": "as above"}, {"step": "Ir(CH2CHCH2)3* → Ir(CH2CHCH2)2(CH2CHCH)* + H*", "values": "as above"}, {"step": "Ir(CH2CHCH2)2(CH2CHCH)* → Ir(CH2CHCH2)2* + CH2CHCH*", "values": "as above"}, {"step": "Ir(CH2CHCH2)2* → Ir(CH2CHCH2)(CH2CHCH)* + H*", "values": "as above"}, {"step": "Ir(CH2CHCH2)(CH2CHCH)* → Ir(CH2CHCH2)* + CH2CHCH*", "values": "as above"}, {"step": "Ir(CH2CHCH2)* → Ir(CH2CHCH)* + H*", "values": "as above"}, {"step": "Ir(CH2CHCH)* → Ir* + CH2CHCH*", "values": "as above"}, {"step": "CH2CHCH* → CHCHCH* + H*", "times": "3", "values": "as above"}, {"step": "CHCHCH* → C2H2* + CH*", "times": "3", "values": "as above"}, {"step": "C2H2* → CHC* + H*", "times": "3", "values": "as above"}, {"step": "CH* → C* + H*", "times": "3", "values": "as above"}, {"step": "2 H* → H2*, with no saddle by assumption", "times": "6", "values": "as above"}, {"step": "H2* → H2(g)", "times": "6", "values": "as above"}, {"step": "Ir* → Ir(s)", "values": "as above"}]}, "by_thermodynamics": {"about": "Each reactant's most favourable overall reaction by itself or with the film, whatever its rate, among the calculated solids and this network's gases, by rev-vdW-DF2's free energy at 300 °C.", "Ir(CH2CHCH2)3": {"reaction": "Ir(CH2CHCH2)3(g) → Ir(s) + 21/4 C(s) + 15/4 CH4(g)", "electronic energy, and free energy at 200, 300 and 400 °C with each gas at 1 bar, in eV": {"rev-vdW-DF2": [-5.59, -7.32, -7.64, -7.96], "r²SCAN+rVV10": [-5.74, -7.47, -7.79, -8.11], "optB88-vdW": [-5.63, -7.36, -7.69, -8.0], "RPBE": [-5.03, -6.76, -7.09, -7.4]}, "agreement": "The functionals agree on the sign at 300 °C, where they differ by up to 0.70 eV, or 9% of its mean size."}, "H2": "none"}, "decomposition_in_the_gas": {"method": "Single points in Gaussian bases in our DFT code, on PBE0-D3(BJ) structures, for the single steps that a search with the learned potential OrbMol-v2 found likeliest. Saddles have transition-state theory's rates, and bonds that break without one a ceiling, from rejoining at every collision. The rates are for 10 Pa of the vapour in 100 Pa of N2, and are forward ones alone, so less is lost where the products rejoin. Surfaces, chains and routes of several steps aren't counted, and can be far faster. Against 5 measured rates of silanes' and aluminium alkyls' eliminations at high pressure, the rates were off by a mean factor of 18.1 in ωB97M-V, 19.8 in PBE0-D3(BJ) and 86.0 in r²SCAN-D4. As free-energy barriers, in ωB97M-V, 8 differences between them of over 0.2 eV (0.68 on average) were 29% off, and 100% had the right sign. So ωB97M-V missed our pass mark (tenfold, with differences under 50% off and 85% right in sign). No transition metal's rate was checked, nor the slowing at low pressure. These rates aren't in the simulation.", "Ir(CH2CHCH2)3": {"no_result": "It isn't given here."}, "H2": {"fastest_at_400_°C": "H2 → 2 H", "log10 of a ceiling on the calculated channels' forward rate per second at 200, 300 and 400 °C": {"ωB97M-V": [-39.8, -31.6, -25.8], "PBE0-D3(BJ)": [-38.0, -30.1, -24.5], "r²SCAN-D4": [-39.4, -31.3, -25.6], "ωB97M(2)": [-39.8, -31.6, -25.8], "CCSD(T)": [-40.2, -31.9, -26.1]}}}}, "simulated_growth": {"about": "Simulated every 25 °C. Growth is the metal's atoms a nm² in the last cycle, and counts from 0.15. It's unlimited, as in chemical vapour deposition, if it's over 30 or if a dose of the precursor by itself still deposits over a quarter as much after 200 to 1,900 s of it, on the shared steps, which lack any traps or routes that this cycle's add. That deposit may then still be changing, by tenfold or more. What one reactant deposits otherwise is named at about that share, and etching is a net loss of the metal. Such rates assume an endless supply of gas. Self-limited growth needn't be saturated, since the cycle may clear the residues that stop a reactant by itself. A window is where growth is self-limited, the metal's share of the deposit is within 9 at.% of the film's, the precursor doesn't go on depositing with its residues, and no foreign solid is named. One is named only if it's favoured at the end of every dose (in unlimited growth, of the precursor's), among the elements and the incomplete set of compounds, nearly all binary, that were calculated. The face also has to hold over one atom a nm² of each of its foreign elements, even if only in whole ligands, so a solid may be favoured within a window too. Of several, the one that gains most for each of its atoms is named, though another may be more stable. All four functionals put every checked deposition from a halide, a carbonyl or RuO4 too far uphill, by about half of its enthalpy's mean size, so a lack of growth, or etching, may be false even where they agree.", "doubt": "The precursor's carbon has no sink in the model's main runs, so any that stays shuts the face, and limits the growth by assumption. A lack of deposition by the precursor alone, or a window's upper end, is therefore no sign that it's stable. In the other limit, if its carbon can also become graphite with no barrier, which may be too easy, the precursor alone first goes on depositing at 150 °C in rev-vdW-DF2. Only bare C atoms and chains become graphite, so any other fragments can jam the face, and delay that by over 100 K.", "rev-vdW-DF2": {"outcomes": {"50 °C": "no growth of Ir", "75 to 125 °C": "no growth of Ir, with solid C favoured", "150 °C": "no growth of Ir", "175 °C": "no growth of Ir, with solid C favoured", "200 to 250 °C": "no growth of Ir", "275 to 625 °C": "self-limited growth", "650 °C": "unlimited growth, with solid C favoured"}, "°C": [100, 150, 200, 250, 300, 350, 400], "Ir in a cycle": [0.018, 0.064, 0.061, 0.14, 0.27, 0.38, 0.43], "Ir from the precursor alone, with no sink for its carbon": [0, 0, 0, 0, 0, 0, 0.0057], "Ir from the precursor alone, if its residues can form solids, and its carbon graphite, with no barrier": [0, 0.18, 3.7, 39, 430, 3300, 17000], "C left in broken ligands by its first dose": [12, 11, 11, 10, 9.8, 9.3, 8.7], "at_250_°C_where_the_cycles_give_no_growth": {"left_on_each_nm2": {"C*": 6.0}, "most_limiting_step": "CH3* + H* → CH4*, in the dose and purge of H2. Its barrier on the bare face is 0.77 eV. Made ten times faster both ways, it raises the growth a few cycles later from 0.14 to 0.58, the most of 13 tried that pile up no residue. Over the last 20 of 200 more cycles the mean growth is 0.58 with that haste, and 0.14 without."}}, "r²SCAN+rVV10": {"outcomes": {"50 to 175 °C": "no growth of Ir", "200 to 650 °C": "self-limited growth"}, "°C": [100, 150, 200, 250, 300, 350, 400], "Ir in a cycle": [0.032, 0.079, 0.25, 0.44, 0.61, 0.61, 0.6], "Ir from the precursor alone, with no sink for its carbon": [0, 0, 0, 0, 0, 0, 0.0065], "Ir from the precursor alone, if its residues can form solids, and its carbon graphite, with no barrier": [0, 0.036, 1.8, 15, 170, 1500, 8800], "C left in broken ligands by its first dose": [12, 12, 12, 11, 10, 10, 9.6], "at_175_°C_where_the_cycles_give_no_growth": {"left_on_each_nm2": {"H*": 13, "CHC*": 4.2, "C2H2*": 2.1}, "most_limiting_step": "C2H4* → C2H4(g), in the dose and purge of H2. Its barrier on the bare face is 1.92 eV. Made ten times faster both ways, it raises the growth a few cycles later from 0.099 to 0.15, the most of 13 tried that pile up no residue. Over the last 20 of 200 more cycles the mean growth is 0.15 with that haste, and 0.099 without."}}, "optB88-vdW": {"outcomes": {"50 to 150 °C": "no growth of Ir, with solid C favoured", "175 to 475 °C": "self-limited growth", "500 to 650 °C": "self-limited growth, with solid C favoured"}, "°C": [100, 150, 200, 250, 300, 350, 400], "Ir in a cycle": [0.024, 0.1, 0.15, 0.33, 0.52, 0.57, 0.54], "Ir from the precursor alone, with no sink for its carbon": [0, 0, 0, 0, 0, 0, 0], "Ir from the precursor alone, if its residues can form solids, and its carbon graphite, with no barrier": [0, 0.16, 3.2, 34, 380, 2900, 16000], "C left in broken ligands by its first dose": [12, 11, 11, 10, 9.9, 9.3, 8.4], "at_150_°C_where_the_cycles_give_no_growth": {"left_on_each_nm2": {"CHC*": 3.0, "C2H2*": 2.3, "H*": 0.49, "C*": 0.085}, "most_limiting_step": "Ir(CH2CHCH2)3* + H* → Ir(CH2CHCH2)2* + CH3CHCH2*, in the dose and purge of Ir(CH2CHCH2)3. Its barrier on the bare face is 0.32 eV. Made ten times faster both ways, it raises the growth a few cycles later from 0.1 to 0.16, the most of 17 tried that pile up no residue. Over the last 20 of 200 more cycles the mean growth is 0.16 with that haste, and 0.1 without."}}, "RPBE": {"outcomes": {"50 to 650 °C": "no growth of Ir"}, "°C": [100, 150, 200, 250, 300, 350, 400], "Ir in a cycle": [0, 0, 0, 0, 0, 0, 0], "Ir from the precursor alone, with no sink for its carbon": [0, 0, 0, 0, 0, 0, 0], "Ir from the precursor alone, if its residues can form solids, and its carbon graphite, with no barrier": [0, 0, 0, 0, 0, 0, 0], "C left in broken ligands by its first dose": [0.068, 0.13, 0.23, 0.35, 0.52, 0.74, 0.96], "at_400_°C_where_the_cycles_give_no_growth": {"left_on_each_nm2": {"C*": 3.4}, "most_limiting_step": "CH3* + H* → CH4*, in the dose and purge of H2. Its barrier on the bare face is 0.63 eV. Made ten times faster both ways, it raises the growth a few cycles later from 0.004 to 0.0096, the most of 18 tried that pile up no residue. Over the last 20 of 200 more cycles the mean growth is 0.0097 with that haste, and 0.004 without."}}, "rev-vdW-DF2, if every adsorbate crowds every other": {"50 to 100 °C": "no growth of Ir, with solid C favoured", "125 to 300 °C": "self-limited growth, with solid C favoured", "325 to 550 °C": "self-limited growth", "575 to 650 °C": "no growth of Ir"}}, "one_simulated_cycle": {"about": "Cycle 4 of rev-vdW-DF2's simulation at 350 °C, on each nm². Only the largest amounts are given.", "doses": [{"dose": "Ir(CH2CHCH2)3", "gases_given_off_less_taken_up": {"H2(g)": 2.4, "Ir(CH2CHCH2)3(g)": -0.38}, "left_after_its_purge": {"C*": 5.7, "CHC*": 0.96, "C2*": 0.14}}, {"dose": "H2", "gases_given_off_less_taken_up": {"H2(g)": -6.2, "CH4(g)": 3.2, "C2H4(g)": 0.11}, "left_after_its_purge": {"C*": 4.4}}]}, "simulated_window_up_to_400_°C": {"rev-vdW-DF2": "275 to 400 °C", "r²SCAN+rVV10": "200 to 400 °C", "optB88-vdW": "175 to 400 °C", "RPBE": "none", "agreement": "The functionals disagree on whether there is one.", "rev-vdW-DF2, if every adsorbate crowds every other": "325 to 400 °C", "rev-vdW-DF2, if the steps whose tops weren't found have no barrier": "275 to 400 °C", "what the precursor's own deposition leaves of each window if its carbon can also become graphite with no barrier": {"rev-vdW-DF2": "none", "r²SCAN+rVV10": "none", "optB88-vdW": "none"}, "caveat": "Within rev-vdW-DF2's window, a long dose of the precursor by itself favours solid C. It might go on decomposing on that solid, which the model can't show, so a real window may end far lower.", "solids_within_a_cycle": "At 350 °C rev-vdW-DF2 favours solid C after Ir(CH2CHCH2)3, by 1.06 eV an atom. The model keeps such atoms on top, for another dose to remove, so a real film may be less pure, or that solid."}}